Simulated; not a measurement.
{"formula": "C9H19O5P", "space_group": "P-1", "property": "effective masses", "method": {"name": "r²SCAN+rVV10 without spin–orbit coupling or phonons, as the bare bands' conductivity masses, averaged over each edge's carriers at 300 K", "program": "The DFT code and BoltzTraP2 26.3.1"}, "notes": ["A carrier's mass is the harmonic mean over directions.", "The distance to the next band is the least at one k-point, among the states within 0.1 eV of the edge.", "Coordinates of k are in the reciprocal axes of the conventional cell.", "The remaining notes are on the crystal's structure and ground state.", "In a crystal of molecules, the gap in r²SCAN+rVV10 was typically 35 to 45% narrower than by G₀W₀ in our tests."], "caution": "Some of these results are doubtful; see the notes after them.", "values": {"electron_mass_mₑ": 1.0, "electron_masses_by_direction_mₑ": {"at 10° from [11−1]": 0.75, "at 8° from [1−10]": 1.3, "at 12° from [111]": 1.3}, "electron_density_of_states_mass_mₑ": 1.1, "effective_density_of_conduction_states_at_300_K_per_cm3": 2.7e+19, "conduction_bottom_at": "Γ", "distance_to_the_next_conduction_band_eV": 0.56, "hole_mass_mₑ": 3.4, "hole_masses_by_direction_mₑ": {"at 6° from a": 1.4, "at 13° from [01−1]": 7.9, "at 14° from [1−1−1]": 21}, "hole_density_of_states_mass_mₑ": 4.8, "effective_density_of_valence_states_at_300_K_per_cm3": 2.7e+20, "valence_top_at": "zone-boundary point k = (0.5, 0.5, 0.5)", "distance_to_the_next_valence_band_eV": 0.0}, "structure": {"cell": {"a": 6.324, "b": 8.035, "c": 11.1, "alpha": 69.11, "beta": 76.87, "gamma": 82.61}, "sites": [["C", "2i", 0.0224, 0.4053, 0.3334], ["C", "2i", 0.0345, 0.222, 0.438], ["C", "2i", 0.2302, 0.4422, 0.2284], ["C", "2i", 0.2259, 0.2034, 0.5047], ["C", "2i", 0.4278, 0.9154, 0.2108], ["C", "2i", 0.4362, 0.4081, 0.2888], ["C", "2i", 0.4373, 0.232, 0.4032], ["C", "2i", 0.4588, 0.7362, 0.1911], ["C", "2i", 0.4566, 0.5762, 0.3195], ["H", "2i", -0.0068, 0.5081, 0.3794], ["H", "2i", 0.0419, 0.1926, 0.16], ["H", "2i", 0.0273, 0.993, 0.8396], ["H", "2i", 0.0509, 0.1191, 0.3927], ["H", "2i", 0.1181, 0.7994, 0.4897], ["H", "2i", 0.1127, 0.5804, 0.7166], ["H", "2i", 0.2023, 0.3004, 0.556], ["H", "2i", 0.2091, 0.7818, 0.9163], ["H", "2i", 0.2326, 0.0722, 0.5804], ["H", "2i", 0.2234, 0.2516, 0.874], ["H", "2i", 0.2778, 0.9246, 0.2804], ["H", "2i", 0.3632, 0.3419, 0.0856], ["H", "2i", 0.3195, 0.595, 0.395], ["H", "2i", 0.395, 0.4301, 0.6439], ["H", "2i", 0.4227, 0.0238, 0.1179], ["H", "2i", 0.4243, 0.7752, 0.5508], ["H", "2i", 0.425, 0.5971, 0.7897], ["H", "2i", 0.4356, 0.0668, 0.7504], ["H", "2i", 0.4659, 0.123, 0.3631], ["P", "2i", 0.2345, 0.6853, 0.1299], ["O", "2i", 0.0255, 0.7899, 0.1586], ["O", "2i", 0.0825, 0.8771, 0.8295], ["O", "2i", 0.2302, 0.3339, 0.1514], ["O", "2i", 0.3152, 0.702, 0.9832], ["O", "2i", 0.3496, 0.2729, 0.9034]], "relaxed_in": "r²SCAN+rVV10", "starting_structure": "a measured one from the Crystallography Open Database"}, "ground_state": {"method": "r²SCAN+rVV10", "program": "dft", "energy_above_hull_meV_per_atom": 111, "magnetic_order": "none"}, "notes_on_the_results": {"notes": ["The remaining notes are on the crystal's structure and ground state.", "Its volume ends 7% smaller than in the measured structure from which it began. The calculation leaves out thermal and zero-point expansion."], "on_the_method": {"known_error": "We have no test on crystals of molecules or on bands as narrow as its holes', whose masses depend strongly on the functional, and whose real carriers often hop as small polarons."}}, "run_times": {"this_property": ["r²SCAN+rVV10 single point with band energies, 5 runs (68 atoms, 24 k-points): from 20 s (bands at 61 k-points) to 50 s (bands at 320 k-points) on 16 vCPUs (AMD EPYC), summing to 2.9 min.", "BoltzTraP2, band interpolation and Boltzmann transport (68 atoms, 4 bands, 580 irreducible k-points): 5 s on 4 vCPUs (AMD EPYC).", "Together these used 46 vCPU-minutes."]}}